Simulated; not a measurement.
{"formula": "ErCo2B2", "space_group": "I4/mmm", "property": "surface energy and work function", "of": {"face": "(1 0 1)", "termination": "B, with Co at 0.33 Å beneath it as cut"}, "method": {"name": "r²SCAN on a slab", "program": "our DFT code", "known_error": "In our r²SCAN tests, work functions were 0.2 eV too low on average and up to 0.7 (37 faces of 16 crystals), and five elements' mean surface energies within 21% of measurement; compounds' are untested."}, "notes": ["The slab has no spin, so any moment that Co would take up at the face is left out.", "The surface stress is rough: in our test on one face of a metal, it went from 0.8 to 1.9 N/m with the mesh and the thickness.", "The slab is bare and stoichiometric. A learned potential (PET-OMat) chose its cut and starting positions, from which r²SCAN relaxed it. A reconstruction may have been missed, and no other thickness was tried.", "The remaining notes are on the crystal's structure and ground state.", "Er is calculated as trivalent, with its 4f electrons held in the core, so their moment and levels are left out. Its PAW file is pslibrary's, regenerated with an added f projector that was set by agreement with VASP."], "caution": "Some of these results are doubtful; see the notes after them.", "values": {"surface_energy_J_per_m2": 2.78, "work_function_eV": 4.93, "tensile_surface_stress_averaged_over_directions_N_per_m": 1.2, "outer_atoms_move_out_from_slab_middle_A": {"B": -0.14}}, "structure": {"cell": {"a": 3.518, "c": 9.193}, "sites": [["Er", "2a", 0, 0, 0], ["Co", "4d", 0, 0.5, 0.25], ["B", "4e", 0, 0, 0.3501]], "relaxed_in": "r²SCAN", "starting_structure": "a calculated one from the Materials Project", "slab": {"atoms": 25, "thickness_A": 16.4, "surface_cell": {"a": 3.52, "b": 5.23, "gamma": 109.7}}}, "ground_state": {"method": "r²SCAN", "program": "our DFT code", "energy_above_hull_meV_per_atom": 0, "magnetic_order_without_4f_moments": "none"}, "notes_on_the_results": {"notes": ["Those differ slightly, which adds to the error of any difference between the runs, and can by itself fail a check.", "The cut breaks 23.1 Er–B (2.84 Å), 11.6 Co–B (1.98 Å), 11.6 Co–Co (2.49 Å), 11.6 Er–Co (2.89 Å) and 5.8 Er–Er (3.52 Å) bonds per nm², for the two new faces together.", "Another cut of this face gives 3.01 J/m².", "The remaining notes are on the crystal's structure and ground state.", "Learned potentials relaxed some other structures of this formula and put them higher, and DFT didn't calculate them, so one may still be lower."]}, "run_times": {"this_property": ["The learned potential PET-OMat, first guess at the structure, which DFT may not use (5 atoms): 8 s on 4 vCPUs (AMD EPYC).", "The learned potential PET-OMat, screening and relaxations of candidate slabs, 3 runs (at most 112 atoms): from 44 s (1 face) to 3.7 min (12 faces) on 16 vCPUs (AMD EPYC), summing to 5.7 min.", "Our DFT code, r²SCAN relaxation in a fixed cell, 5 runs (cell with vacuum): from 21 s (15 atoms, 121 k-points, 5 steps) to 73 s (50 atoms, 44 k-points, 5 steps) on 16 vCPUs (AMD EPYC), summing to 4.1 min.", "Our DFT code, r²SCAN single point, 4 runs: from 33 s (5 atoms, 3,840 k-points) to 48 s (5 atoms, 3,712 k-points) on 4 vCPUs (AMD EPYC), summing to 2.8 min.", "Our DFT code, r²SCAN single point, 5 runs: from 17 s (10 atoms, 1,815 k-points) to 79 s (50 atoms, 96 k-points, cell with vacuum) on 16 vCPUs (AMD EPYC), summing to 3.6 min.", "Our DFT code, r²SCAN single point (30 atoms, 121 k-points, cell with vacuum): 81 s on 16 vCPUs (AMD EPYC).", "Together these used 4.1 vCPU-hours.", "These runs were for 5 cuts of its faces together."]}}